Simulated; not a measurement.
{"formula": "Si", "space_group": "Cmcm", "property": "large polarons", "method": {"name": "r²SCAN, by Fröhlich's model and Feynman's solution of it, from the band masses, the Born charges and the vibrations at Γ", "program": "dft", "known_error": "In our tests on six simple semiconductors and halides, the electrons' coupling lay within 20% of the value that follows from measurements in five (listed by Devreese, arXiv:cond-mat/0004497) and was half of it in CuCl (whose measured phonon we took from memory), and holes, edges of d or f bands and compounds of Pb, Bi or Po weren't tested."}, "notes": ["Masses are in electron masses, at the polar phonons' energy from each band edge, and α is the Fröhlich coupling. The model leaves out short-range forces, which can trap a carrier whatever its α.", "Here k is in the reciprocal vectors of the cell that is given."], "caution": "Some of these results are doubtful; see the notes after them.", "structure": {"cell": {"a": 3.83, "b": 10.719, "c": 12.685}, "sites": [["Si", "8f", 0, 0.0287, 0.0906], ["Si", "8f", 0, 0.2427, 0.0549], ["Si", "8f", 0, 0.4287, 0.1573]], "relaxed_in": "r²SCAN", "starting_structure": "a calculated one from the Materials Project"}, "values": {"electron_frohlich_coupling": 0.021, "electron_polaron_binding_meV": 0.75, "electron_polaron_mass_m_e": 0.32, "hole_frohlich_coupling": 0.017, "hole_polaron_binding_meV": 0.59, "hole_polaron_mass_m_e": 0.3, "mean_longitudinal_polar_phonon_meV": 35}, "ground_state": {"method": "r²SCAN", "program": "dft", "energy_above_hull_meV_per_atom": 110, "magnetic_order": "none"}, "notes_on_the_results": {"notes": ["ε∞ is 11.40 and ε₀ is 11.5, and 1/ε∞ − 1/ε₀, as a mean over directions, is 0.00112. The longitudinal polar modes that screen most lie between 25 and 38 meV.", "Electrons, at a point near k = (0, 0.73, 0.06): the conductivity mass is 0.32, and α uses ⟨√m⟩² = 0.48. Summed over the polar modes, α is 0.02, and with a mean phonon of 35 meV the length √(ħ/2mω) is 15.1 Å. The polaron is bound by 0.75 meV, and its mass is 0.32. With the band's anisotropy, the coupling adds to the polaron's mass, to first order, as α = 0.03 would in a round band. By direction and band, the masses run from about 0.13 to 21 or more, so one mass stands for them only roughly. Another valley at Γ, 0.12 eV further from the gap, is left out.", "Holes, at the zone-boundary point k = (0, 1, 0): the conductivity mass is 0.30, and α uses ⟨√m⟩² = 0.39. Summed over the polar modes, α is 0.02, and with a mean phonon of 35 meV the length √(ħ/2mω) is 16.8 Å. The polaron is bound by 0.59 meV, and its mass is 0.30. With the band's anisotropy, the coupling adds to the polaron's mass, to first order, as α = 0.02 would in a round band. By direction and band, the masses run from about 0.14 to 1.8 or more, so one mass stands for them only roughly.", "Each band within 0.12 eV of an edge is calculated out to 0.4 Å⁻¹ from it, and interpolated smoothly between the calculated directions. The conductivity mass is from the carriers' mean squared speed in those bands, by Boltzmann's weights. Their kT is set to two fifths of the phonons' energy, so that a parabolic band's current would be carried at that energy.", "For the coupling and the range of masses, a band is taken as a parabola in each direction, which understates α and the polaron's mass where it flattens further out. Where it doesn't reach the phonons' energy, the parabola is fitted where it comes nearest to that, and is rough. In the coupling, a split-off band counts by its Boltzmann factor at 300 K, or is left out if it's over 0.04 eV away and flat in some direction. A polaron's mass is the conductivity mass times the factor that Feynman's whole solution gives for the ellipsoid that best fits its band.", "With so narrow a calculated gap, ε∞ and a light band's mass can be far off, and the polarons' values with them.", "The remaining notes are on the crystal's structure and ground state.", "Another structure of this formula, a measured one (COD 4104917) in space group Fd-3m, lies 110 meV per atom below the crystal.", "At its size, the gap in r²SCAN is typically 20 to 40% too narrow, by our tests, and can be under half the real one."]}, "run_times": {"this_property": ["r²SCAN DFPT Γ-point phonons, permittivity and Born charges with their ground state (12 atoms, 180 k-points, 704-point k-mesh for the field's response in a reduced basis): 2.9 min on 16 vCPUs (AMD EPYC).", "r²SCAN single point with band energies, 2 runs (12 atoms, 96 k-points): 3 s (bands at 56 k-points) and 8 s (bands at 204 k-points) on 16 vCPUs.", "r²SCAN single point with band energies, 5 runs (12 atoms, 96 k-points): from 10 s (bands at 1 k-point) to 26 s (bands at 204 k-points) on 4 vCPUs, summing to 67 s.", "Together these used 54 vCPU-minutes."]}}